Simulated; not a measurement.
{"formula": "Sr3TaAs3O", "space_group": "Pnma", "property": "infrared spectrum", "method": {"name": "r²SCAN+rVV10, from the harmonic vibrations at Γ and the Born charges, with the response to a field in r²SCAN", "program": "dft", "known_error": "In our tests of r²SCAN on 200 measured infrared and Raman lines of 41 crystals, half of the frequencies were within 1.6% and nine in ten within 7%, soft ones worst, but no intensity was compared with a measurement."}, "notes": ["By symmetry, the optical modes are 14Ag + 10B1g + 14B2g + 10B3g, seen in Raman spectra alone; 13B1u + 9B2u + 13B3u, seen in infrared spectra alone; and 10Au, seen in neither.", "Only a few kinds of bond are examined in naming a mode's motion, so it may also stretch others.", "The lines are at their harmonic, transverse frequencies. Stability away from Γ wasn't calculated. Intensities are areas, averaged over directions and for a mole of the formula as it's written. A relative one has the largest as 100, and is null where symmetry forbids the line. Brackets give the direction of the field that is absorbed. Only the main shares of the kinetic energy are given.", "The values leave out spin–orbit coupling.", "The remaining notes are on the crystal's structure and ground state.", "The gap in r²SCAN+rVV10 is typically 20 to 30% too narrow, by our tests."], "values": {"infrared_active_lines": 35, "strongest_line_cm-1": 673, "its_intensity_km_per_mol": 676, "total_intensity_km_per_mol": 2492, "highest_polar_longitudinal_frequency_cm-1": 694, "lines": [{"frequency_cm-1": 24, "symmetry": "Au", "relative_intensity": null, "raman_active": false, "kinetic_energy": "As 38%, Sr 37%, Ta 23%"}, {"frequency_cm-1": 35, "symmetry": "Ag", "relative_intensity": null, "raman_active": true, "kinetic_energy": "Sr 50%, As 44%"}, {"frequency_cm-1": 40, "symmetry": "B1u (∥ c)", "relative_intensity": 0, "raman_active": false, "kinetic_energy": "Sr 36%, As 32%, Ta 29%"}, {"frequency_cm-1": 55, "symmetry": "Ag", "relative_intensity": null, "raman_active": true, "kinetic_energy": "Ta 33%, Sr 33%, As 30%"}, {"frequency_cm-1": 56, "symmetry": "B2g", "relative_intensity": null, "raman_active": true, "kinetic_energy": "Ta 38%, Sr 31%, As 28%"}, {"frequency_cm-1": 57, "symmetry": "B3g", "relative_intensity": null, "raman_active": true, "kinetic_energy": "As 44%, Sr 39%, Ta 17%"}, {"frequency_cm-1": 57, "symmetry": "B1g", "relative_intensity": null, "raman_active": true, "kinetic_energy": "As 47%, Sr 37%, Ta 17%"}, {"frequency_cm-1": 58, "symmetry": "B2u (∥ b)", "relative_intensity": 1, "raman_active": false, "kinetic_energy": "Sr 53%, As 46%"}, {"frequency_cm-1": 61, "symmetry": "Au", "relative_intensity": null, "raman_active": false, "kinetic_energy": "Sr 49%, As 46%"}, {"frequency_cm-1": 62, "symmetry": "B3u (∥ a)", "relative_intensity": 0, "raman_active": false, "kinetic_energy": "As 46%, Sr 45%"}, {"frequency_cm-1": 62, "symmetry": "B3g", "relative_intensity": null, "raman_active": true, "kinetic_energy": "Sr 60%, As 38%"}, {"frequency_cm-1": 69, "symmetry": "B2g", "relative_intensity": null, "raman_active": true, "kinetic_energy": "Ta 36%, Sr 31%, As 30%"}, {"frequency_cm-1": 70, "symmetry": "B1g", "relative_intensity": null, "raman_active": true, "kinetic_energy": "Sr 50%, As 39%"}, {"frequency_cm-1": 72, "symmetry": "B2g", "relative_intensity": null, "raman_active": true, "kinetic_energy": "Sr 49%, As 46%"}, {"frequency_cm-1": 73, "symmetry": "Au", "relative_intensity": null, "raman_active": false, "kinetic_energy": "Sr 55%, As 42%"}, {"frequency_cm-1": 80, "symmetry": "B2u (∥ b)", "relative_intensity": 0, "raman_active": false, "kinetic_energy": "Sr 61%, As 38%"}, {"frequency_cm-1": 84, "symmetry": "B3g", "relative_intensity": null, "raman_active": true, "kinetic_energy": "Sr 47%, Ta 26%, As 24%"}, {"frequency_cm-1": 84, "symmetry": "B1g", "relative_intensity": null, "raman_active": true, "kinetic_energy": "Sr 73%, As 27%"}, {"frequency_cm-1": 84, "symmetry": "Ag", "relative_intensity": null, "raman_active": true, "kinetic_energy": "Ta 36%, As 35%, Sr 27%"}, {"frequency_cm-1": 85, "symmetry": "B1u (∥ c)", "relative_intensity": 6, "raman_active": false, "kinetic_energy": "Sr 52%, As 43%"}, {"frequency_cm-1": 89, "symmetry": "B1u (∥ c)", "relative_intensity": 2, "raman_active": false, "kinetic_energy": "Sr 55%, As 30%"}, {"frequency_cm-1": 91, "symmetry": "B3u (∥ a)", "relative_intensity": 0, "raman_active": false, "kinetic_energy": "Ta 45%, As 27%, Sr 25%"}, {"frequency_cm-1": 95, "symmetry": "B2g", "relative_intensity": null, "raman_active": true, "kinetic_energy": "Sr 56%, As 35%"}, {"frequency_cm-1": 97, "symmetry": "Ag", "relative_intensity": null, "raman_active": true, "kinetic_energy": "Sr 57%, As 22%, Ta 18%"}, {"frequency_cm-1": 100, "symmetry": "Au", "relative_intensity": null, "raman_active": false, "kinetic_energy": "Sr 59%, As 41%"}, {"frequency_cm-1": 104, "symmetry": "B3u (∥ a)", "relative_intensity": 0, "raman_active": false, "kinetic_energy": "Sr 60%, As 29%"}, {"frequency_cm-1": 110, "symmetry": "B1g", "relative_intensity": null, "raman_active": true, "kinetic_energy": "As 61%, Ta 31%"}, {"frequency_cm-1": 111, "symmetry": "B2u (∥ b)", "relative_intensity": 2, "raman_active": false, "kinetic_energy": "As 60%, Sr 39%"}, {"frequency_cm-1": 111, "symmetry": "B3g", "relative_intensity": null, "raman_active": true, "kinetic_energy": "Sr 72%, As 28%"}, {"frequency_cm-1": 114, "symmetry": "B3g", "relative_intensity": null, "raman_active": true, "kinetic_energy": "As 65%, Sr 34%"}, {"frequency_cm-1": 116, "symmetry": "B3u (∥ a)", "relative_intensity": 1, "raman_active": false, "kinetic_energy": "Sr 55%, As 35%"}, {"frequency_cm-1": 116, "symmetry": "B1g", "relative_intensity": null, "raman_active": true, "kinetic_energy": "Sr 88%"}, {"frequency_cm-1": 116, "symmetry": "B2g", "relative_intensity": null, "raman_active": true, "kinetic_energy": "Sr 64%, As 24%"}, {"frequency_cm-1": 119, "symmetry": "Au", "relative_intensity": null, "raman_active": false, "kinetic_energy": "Sr 72%, As 19%"}, {"frequency_cm-1": 119, "symmetry": "B1u (∥ c)", "relative_intensity": 21, "raman_active": false, "kinetic_energy": "As 59%, Sr 39%"}, {"frequency_cm-1": 120, "symmetry": "Ag", "relative_intensity": null, "raman_active": true, "kinetic_energy": "Sr 55%, As 31%"}, {"frequency_cm-1": 122, "symmetry": "B3u (∥ a)", "relative_intensity": 2, "raman_active": false, "kinetic_energy": "Sr 38%, As 34%, Ta 25%"}, {"frequency_cm-1": 124, "symmetry": "B2u (∥ b)", "relative_intensity": 30, "raman_active": false, "kinetic_energy": "Sr 69%, Ta 16%"}, {"frequency_cm-1": 124, "symmetry": "Ag", "relative_intensity": null, "raman_active": true, "kinetic_energy": "Sr 42%, As 35%, Ta 21%"}, {"frequency_cm-1": 126, "symmetry": "B1u (∥ c)", "relative_intensity": 1, "raman_active": false, "kinetic_energy": "Sr 54%, Ta 31%"}, {"frequency_cm-1": 127, "symmetry": "B3g", "relative_intensity": null, "raman_active": true, "kinetic_energy": "Sr 56%, As 34%"}, {"frequency_cm-1": 129, "symmetry": "B1g", "relative_intensity": null, "raman_active": true, "kinetic_energy": "Sr 57%, As 40%"}, {"frequency_cm-1": 129, "symmetry": "Ag", "relative_intensity": null, "raman_active": true, "kinetic_energy": "Sr 66%, As 30%"}, {"frequency_cm-1": 129, "symmetry": "B2u (∥ b)", "relative_intensity": 0, "raman_active": false, "kinetic_energy": "Sr 42%, As 42%, Ta 15%"}, {"frequency_cm-1": 130, "symmetry": "B2g", "relative_intensity": null, "raman_active": true, "kinetic_energy": "Sr 48%, As 37%"}, {"frequency_cm-1": 132, "symmetry": "Au", "relative_intensity": null, "raman_active": false, "kinetic_energy": "As 52%, Sr 30%, Ta 19%"}, {"frequency_cm-1": 136, "symmetry": "B1u (∥ c)", "relative_intensity": 3, "raman_active": false, "kinetic_energy": "Sr 48%, As 32%, Ta 19%"}, {"frequency_cm-1": 137, "symmetry": "B3u (∥ a)", "relative_intensity": 3, "raman_active": false, "kinetic_energy": "Sr 61%, As 35%"}, {"frequency_cm-1": 140, "symmetry": "B2g", "relative_intensity": null, "raman_active": true, "kinetic_energy": "As 48%, Sr 48%"}, {"frequency_cm-1": 143, "symmetry": "Ag", "relative_intensity": null, "raman_active": true, "kinetic_energy": "Sr 53%, As 46%"}, {"frequency_cm-1": 143, "symmetry": "B1u (∥ c)", "relative_intensity": 0, "raman_active": false, "kinetic_energy": "As 62%, Sr 24%"}, {"frequency_cm-1": 145, "symmetry": "B1g", "relative_intensity": null, "raman_active": true, "kinetic_energy": "As 53%, Sr 46%"}, {"frequency_cm-1": 145, "symmetry": "B2g", "relative_intensity": null, "raman_active": true, "kinetic_energy": "As 61%, Sr 33%"}, {"frequency_cm-1": 146, "symmetry": "B3u (∥ a)", "relative_intensity": 21, "raman_active": false, "kinetic_energy": "As 54%, Sr 45%"}, {"frequency_cm-1": 146, "symmetry": "B2u (∥ b)", "relative_intensity": 1, "raman_active": false, "kinetic_energy": "Sr 57%, As 42%"}, {"frequency_cm-1": 147, "symmetry": "B3g", "relative_intensity": null, "raman_active": true, "kinetic_energy": "As 51%, Sr 47%"}, {"frequency_cm-1": 149, "symmetry": "Au", "relative_intensity": null, "raman_active": false, "kinetic_energy": "Sr 57%, As 42%"}, {"frequency_cm-1": 149, "symmetry": "B3u (∥ a)", "relative_intensity": 3, "raman_active": false, "kinetic_energy": "Sr 53%, As 35%"}, {"frequency_cm-1": 150, "symmetry": "Ag", "relative_intensity": null, "raman_active": true, "kinetic_energy": "As 63%, Sr 34%"}, {"frequency_cm-1": 152, "symmetry": "B1u (∥ c)", "relative_intensity": 3, "raman_active": false, "kinetic_energy": "Sr 67%, As 26%"}, {"frequency_cm-1": 156, "symmetry": "Au", "relative_intensity": null, "raman_active": false, "kinetic_energy": "As 61%, Sr 39%"}, {"frequency_cm-1": 156, "symmetry": "B2g", "relative_intensity": null, "raman_active": true, "kinetic_energy": "Sr 61%, Ta 21%, As 17%"}, {"frequency_cm-1": 158, "symmetry": "B2u (∥ b)", "relative_intensity": 13, "raman_active": false, "kinetic_energy": "As 64%, Sr 36%"}, {"frequency_cm-1": 159, "symmetry": "B1g", "relative_intensity": null, "raman_active": true, "kinetic_energy": "As 60%, Sr 39%"}, {"frequency_cm-1": 163, "symmetry": "B3g", "relative_intensity": null, "raman_active": true, "kinetic_energy": "As 56%, Sr 42%"}, {"frequency_cm-1": 165, "symmetry": "B3u (∥ a)", "relative_intensity": 21, "raman_active": false, "kinetic_energy": "Sr 75%"}, {"frequency_cm-1": 166, "symmetry": "B1u (∥ c)", "relative_intensity": 1, "raman_active": false, "kinetic_energy": "Sr 80%, As 16%"}, {"frequency_cm-1": 166, "symmetry": "B2g", "relative_intensity": null, "raman_active": true, "kinetic_energy": "Sr 73%, As 22%"}, {"frequency_cm-1": 170, "symmetry": "Ag", "relative_intensity": null, "raman_active": true, "kinetic_energy": "Sr 80%"}, {"frequency_cm-1": 258, "symmetry": "Ag", "relative_intensity": null, "raman_active": true, "kinetic_energy": "As 82%, Ta 17%", "motion": "stretches Ta–As"}, {"frequency_cm-1": 259, "symmetry": "B2g", "relative_intensity": null, "raman_active": true, "kinetic_energy": "As 79%, Ta 20%", "motion": "stretches Ta–As"}, {"frequency_cm-1": 262, "symmetry": "B1u (∥ c)", "relative_intensity": 16, "raman_active": false, "kinetic_energy": "As 71%, Ta 22%", "motion": "stretches Ta–As"}, {"frequency_cm-1": 263, "symmetry": "B3u (∥ a)", "relative_intensity": 2, "raman_active": false, "kinetic_energy": "As 88%", "motion": "stretches Ta–As"}, {"frequency_cm-1": 265, "symmetry": "B3g", "relative_intensity": null, "raman_active": true, "kinetic_energy": "As 58%, Ta 36%", "motion": "stretches Ta–As"}, {"frequency_cm-1": 266, "symmetry": "Au", "relative_intensity": null, "raman_active": false, "kinetic_energy": "As 60%, Ta 38%", "motion": "stretches Ta–As"}, {"frequency_cm-1": 270, "symmetry": "B1u (∥ c)", "relative_intensity": 11, "raman_active": false, "kinetic_energy": "As 80%, Ta 15%", "motion": "stretches Ta–As"}, {"frequency_cm-1": 270, "symmetry": "B1g", "relative_intensity": null, "raman_active": true, "kinetic_energy": "As 58%, Ta 31%", "motion": "stretches Ta–As"}, {"frequency_cm-1": 272, "symmetry": "B2u (∥ b)", "relative_intensity": 31, "raman_active": false, "kinetic_energy": "As 60%, Ta 36%", "motion": "stretches Ta–As"}, {"frequency_cm-1": 274, "symmetry": "Ag", "relative_intensity": null, "raman_active": true, "kinetic_energy": "As 71%, Ta 21%", "motion": "stretches Ta–As"}, {"frequency_cm-1": 274, "symmetry": "B3u (∥ a)", "relative_intensity": 0, "raman_active": false, "kinetic_energy": "As 61%, O 19%, Ta 18%", "motion": "stretches Ta–As"}, {"frequency_cm-1": 275, "symmetry": "B2g", "relative_intensity": null, "raman_active": true, "kinetic_energy": "As 74%, Ta 21%", "motion": "stretches Ta–As"}, {"frequency_cm-1": 322, "symmetry": "B2g", "relative_intensity": null, "raman_active": true, "kinetic_energy": "O 94%", "motion": "turns TaO groups"}, {"frequency_cm-1": 324, "symmetry": "B1u (∥ c)", "relative_intensity": 31, "raman_active": false, "kinetic_energy": "O 89%", "motion": "turns TaO groups"}, {"frequency_cm-1": 325, "symmetry": "Ag", "relative_intensity": null, "raman_active": true, "kinetic_energy": "O 88%", "motion": "turns TaO groups"}, {"frequency_cm-1": 334, "symmetry": "B3u (∥ a)", "relative_intensity": 0, "raman_active": false, "kinetic_energy": "O 75%", "motion": "turns TaO groups"}, {"frequency_cm-1": 348, "symmetry": "Au", "relative_intensity": null, "raman_active": false, "kinetic_energy": "O 94%", "motion": "turns TaO groups"}, {"frequency_cm-1": 349, "symmetry": "B2u (∥ b)", "relative_intensity": 40, "raman_active": false, "kinetic_energy": "O 92%", "motion": "turns TaO groups"}, {"frequency_cm-1": 352, "symmetry": "B3g", "relative_intensity": null, "raman_active": true, "kinetic_energy": "O 91%", "motion": "turns TaO groups"}, {"frequency_cm-1": 357, "symmetry": "B1g", "relative_intensity": null, "raman_active": true, "kinetic_energy": "O 86%", "motion": "turns TaO groups"}, {"frequency_cm-1": 672, "symmetry": "B2g", "relative_intensity": null, "raman_active": true, "kinetic_energy": "O 93%", "motion": "stretches Ta–O"}, {"frequency_cm-1": 672, "symmetry": "Ag", "relative_intensity": null, "raman_active": true, "kinetic_energy": "O 93%", "motion": "stretches Ta–O"}, {"frequency_cm-1": 673, "symmetry": "B3u (∥ a)", "relative_intensity": 100, "raman_active": false, "kinetic_energy": "O 93%", "motion": "stretches Ta–O"}, {"frequency_cm-1": 676, "symmetry": "B1u (∥ c)", "relative_intensity": 0, "raman_active": false, "kinetic_energy": "O 93%", "motion": "stretches Ta–O"}]}, "structure": {"cell": {"a": 6.392, "b": 10.68, "c": 12.94}, "sites": [["Sr", "4c", 0.2321, 0.25, 0.1287], ["Sr", "8d", 0.2471, 0.5436, 0.3717], ["Ta", "4c", 0.1584, 0.25, 0.5488], ["As", "4c", 0.2366, 0.25, 0.3642], ["As", "8d", 0.2378, 0.5481, 0.1238], ["O", "4c", 0.3657, 0.25, 0.9456]], "relaxed_in": "r²SCAN+rVV10", "starting_structure": "a measured one from the Crystallography Open Database"}, "ground_state": {"method": "r²SCAN+rVV10", "program": "dft", "energy_above_hull_meV_per_atom": 0, "magnetic_order": "none"}, "notes_on_the_results": {"notes": ["The Born charges, as means over directions and each element's atoms, are 2.43 for Sr, 2.16 for Ta, −2.46 for As and −2.09 for O. A line's dipole needn't follow from the mean Born charges, since their principal values run from 1.64 to 3.23 for Sr, from 1.28 to 3.07 for Ta, from −3.95 to −1.65 for As and from −3.38 to −1.24 for O."]}, "run_times": {"this_property": ["r²SCAN+rVV10 finite-difference Γ-point phonons with their ground state (32 atoms, 24 k-points): 8.0 min on 16 vCPUs (AMD EPYC).", "r²SCAN DFPT permittivity and Born charges with their ground state (32 atoms, 24 k-points, further k-points of its own for the field's response): 85 s on 16 vCPUs (AMD EPYC).", "Together these used 2.5 vCPU-hours."]}}